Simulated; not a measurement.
{"formula": "RbCoIrCl6", "space_group": "C2", "property": "band gap", "method": {"name": "HSE06, without phonons or spin–orbit coupling, but for the values that name the coupling", "program": "dft", "known_error": "In our tests on 44 magnetic insulators of 3d metals, HSE06 missed the measured gap, mostly an edge of absorption, by 0.7 eV on average, and was usually too wide."}, "notes": ["The least direct gap is taken within one spin.", "Excitations within a partly filled d shell can absorb light far below this gap.", "That is with the moments along c, and is only an estimate, since a magnet's band edges may be other states in the two methods.", "Coordinates of k are in the reciprocal axes of the conventional cell.", "The remaining notes are on the crystal's structure and ground state.", "The crystal's structure is within 0.1 Å of space group P312.", "r²SCAN+U+rVV10 can choose the wrong magnetic order, or give one to a crystal that really has none.", "With a U, an order of the d orbitals can distort a crystal far more than it really does."], "caution": "The crystal's structure or ground state is in some doubt; see the notes after the results.", "values": {"band_gap_eV": 3.51, "gap_type": "indirect", "valence_top_at": "zone-boundary point k = (0, 1, 0)", "conduction_bottom_at": "zone-boundary point k = (0.5, 0.5, −0.5)", "least_direct_gap_eV": 3.56, "least_direct_gap_at": "zone-boundary point k = (0, 1, 0)", "band_gap_with_spin_orbit_eV": 3.32, "sizes_of_the_largest_moments_within_atomic_spheres_μB": {"Co": 2.69}}, "structure": {"cell": {"a": 6.166, "b": 10.752, "c": 7.358, "beta": 90.01}, "sites": [["Rb", "2a", 0, 0, 0], ["Co", "2b", 0, 0.6671, 0.5], ["Ir", "2b", 0, 0.334, 0.5], ["Cl", "4c", 0.1357, 0.4946, 0.6843], ["Cl", "4c", 0.1701, 0.1835, 0.6835], ["Cl", "4c", 0.1871, 0.8235, 0.6821]], "relaxed_in": "r²SCAN+U+rVV10 (U = 2.3 eV on Co)", "starting_structure": "a calculated one from the Alexandria database"}, "ground_state": {"method": "r²SCAN+U+rVV10", "program": "dft", "energy_above_hull_meV_per_atom": 28, "band_gap_eV": 2.26, "band_gap_with_spin_orbit_eV": 2.08, "magnetic_order": "ferromagnetic", "kind_of_order_is_decided_in_this_method": false}, "notes_on_the_results": {"notes": ["Both edges belong to the minority spin.", "The gap with spin–orbit coupling is HSE06's, less the 0.19 eV that the coupling takes from the gap in r²SCAN+U+rVV10 on this structure.", "The remaining notes are on the crystal's structure and ground state.", "The crystal's relaxation began in space group P312 with 9 atoms in the primitive cell, and didn't keep that symmetry.", "The magnetic order is undecided, since the lowest states are too close to rank with confidence."]}, "run_times": {"this_property": ["HSE06 single point with band energies (9 atoms, 36 k-points, bands at 7 k-points, spin-polarised): 61 s on 16 vCPUs (Intel Xeon)."]}}